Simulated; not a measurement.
{"property": "binding of a point defect to a dislocation", "host": "ZnO", "host_structure": "wurtzite", "dislocation": "threading edge (a-type) dislocation", "burgers_vector": "1/3⟨11-20⟩, 3.24 Å long", "line": "[0001]", "glide_plane": "{1-100}", "form": "8 ring (rings as seen along the line)", "defect": "F in place of O", "series": ["Substitutes for O, and its vacancy, at the threading edge (a-type) dislocation (8 ring) in ZnO, by defect", "F in place of O at the dislocations of ZnO, by dislocation"], "definition": "The defect's energy in the perfect crystal less that at its best place found at the core, each over the same cell without it, so that a positive value means attraction. The defect is defined by the atoms added and removed, and may take any shape. The main value has the Fermi level at the middle of each method's own gap, and on each side the charge that HSE06 makes stable there, among those found. The cores' own bands keep their filling.", "cell": "A periodic cell of 680 atoms, 10.4 Å long along the line, has two straight dislocations of opposite sign. Each lies 18 Å from the nearest other, and the cell was strained to cancel its mean stress, except along the line. One dislocation takes the defect.", "method": "Plane-wave PAW DFT in our DFT code, at 0 K, with no vibrations or spin–orbit coupling. Every run has a cutoff of 330 eV (the middle of its fade, and below the program's default for many elements) and Gaussian smearing of 0.01 eV. r²SCAN relaxed the structures, at its own lattice. The values in HSE06 and a dielectric-dependent r²SCAN hybrid (23.0% exact exchange, which is 1/ε∞ in r²SCAN) are single points on those. Each supercell's energy follows our DFT code's search for lower electronic states, magnetic ones included. The reference is a perfect supercell of 672 atoms with the same length along the line. Forces are under 0.02 eV/Å, at the k-point (¼, ¼, ¼). Charged cells have Kumagai and Oba's correction, with r²SCAN's static permittivity (a mean of 9.1), and the two cells are aligned by the potential at the atoms farthest from the cores. A charge counts only where our own test finds its carriers bound to the defect, and not spread through the cell or along a core. A carrier that only a hybrid's own relaxation would trap is missed.", "search": "At the core the learned potential PET-MAD made 62 relaxations, from unlike sites and from random leaps. At each charge of the main search another learned potential relaxed 42 starts. DFT relaxed 11 structures: the lowest of those and some sites picked for their strain or bonding, and at other charges its own lowest. The perfect crystal was searched likewise, with 3 in DFT.", "known_errors": "This kind of calculation missed its small check against measurements. In Si, r²SCAN binds neutral O 44% and neutral B 90% more strongly than measured, and neutral Au 53% more weakly, though measurements average over sites. A weaker check of sites, mostly against images of nitride alloys, passed with 9 of 10: in eight cases in GaN, AlN and diamond (four from one experiment) r²SCAN puts the solute on the observed side of the core, as its size alone would, and in GaN it picks the dislocation that gathers more Al, but not the one that gathers more Mg. Binding energies in other hosts, and the charge levels, are unchecked. In 15 repeats, a cell with 1.8 times the atoms changed r²SCAN's binding by 0.025 eV (3%) on average, and by up to 0.08 eV (20%) for a charged dopant in GaAs. In 5, a longer line changed it by 0.016 eV (1%) on average. In 29 random cases, two searches from different seeds, one twice as wide and neither with exchanges of atoms, gave main values within 0.05 eV in 25. For a vacancy and an interstitial in SiC they differed by 0.6 and 0.7 eV (19 and 66%). In 6 cases the energy at some charge differed by over 0.1 eV, so the other charges and the levels are less sure. On 67 bindings in 14 semiconductors, r²SCAN in VASP differed by 0.024 eV (2%) on average, and at most by 0.18 eV (43%), for Cu in InP. That leaves out five in which VASP ended in another spin state, and those in which it gave no value. In 58 tests of r²SCAN, PBEsol and RPBE on small cells, these settings gave forces within 0.5% of those at 600 eV with the default cores.", "charge": {"at_the_core": 1, "in_the_perfect_crystal": 1}, "binding_energy_eV": {"r²SCAN": 0.81, "HSE06": 0.83, "dielectric-dependent r²SCAN hybrid": 0.89}, "agreement": "All find attraction. They span 0.08 eV, or 9% of their mean size.", "by_charge": {"+1": {"r²SCAN at the core": "3 Zn at 2.02–2.14 Å, 0.0 μB", "r²SCAN in the perfect crystal": "4 Zn at 2.17–2.19 Å, 0.0 μB", "binding_eV": {"r²SCAN": 0.81, "HSE06": 0.83}}, "0": {"r²SCAN at the core": "leaves electrons in a band", "r²SCAN in the perfect crystal": "leaves electrons in a band"}, "−1": {"r²SCAN at the core": "leaves electrons in a band", "r²SCAN in the perfect crystal": "leaves electrons in a band"}}, "charge_levels": {"about": "Transitions between the charges that count, in eV above the perfect crystal's valence edge, so with no shallow, hydrogen-like ones. HSE06 has only the charges that r²SCAN makes stable, or nearly so, in or near its gap, at the core or in the crystal. The core's are given only within the window in which the clean core stays neutral, as judged by the clean array's bands and by opening or forming a bond to trap two carriers, with like trials of one.", "r²SCAN": {"crystal's_gap": 1.26, "in_the_perfect_crystal": "none found", "window": [0.18, 1.19], "at_the_core": "none found", "binding_eV_with_the_Fermi_level_at_the_window's_ends": [0.81, 0.81]}, "HSE06": {"crystal's_gap": 2.54, "in_the_perfect_crystal": "none found", "window": [0.21, 2.45], "at_the_core": "none found", "binding_eV_with_the_Fermi_level_at_the_window's_ends": [0.83, 0.83]}}, "by_place": {"about": "r²SCAN's binding at each unlike place that it relaxed, with the charge +1 there and in the perfect crystal.", "columns": ["x from the core's middle (Å)", "y", "the clean site's volume (% over the crystal's)", "nearest atoms", "binding (eV)"], "rows": [[-0.2, -0.4, -1.1, "3 Zn at 2.02–2.14 Å", 0.81], [3.6, 2.8, 1.6, "3 Zn at 2.07–2.13 Å", 0.59], [1.9, 1.6, 8.7, "3 Zn at 2.10–2.24 Å", 0.32], [1.4, -1.5, -6.1, "4 Zn at 2.05–2.18 Å", 0.27], [13.5, 3.1, 0.0, "4 Zn at 2.16–2.20 Å", 0.07, "between the dislocations"]]}, "structures_in_r²SCAN": {"about": "Of the main states. Atoms are given in Å from the guest, with z along the line, and at the core y normal to {1-100}. The crystal's nearest neighbours are 1.97 Å apart. A Löwdin charge depends on its basis, and suits only a comparison of the two places.", "clean_core": {"period_ang": 5.21, "in_5.21_ang_of_line": {"rings_of_3_4_5_or_7_atoms": {}, "atoms_without_their_four_usual_neighbours": {"O bonded to 3 Zn": 1, "Zn bonded to 3 O": 1}}, "shortest_and_longest_bonds_ang": {"Zn–O": [1.86, 2.1]}, "least_and_greatest_bond_angle_deg": [86, 135]}, "at_the_core": {"ang_from_the_core's_middle": 0.4, "side": "level with its middle", "clean_site's_Voronoi_volume_percent_over_the_crystal's": -1.1, "clean_site's_neighbours": {"Zn": 3}, "electron's_potential_energy_at_the_clean_site_over_the_far_atoms'_eV": 0.45, "nearest_atoms": "3 Zn at 2.02–2.14 Å", "ang_off_its_site": 0.38, "host_atoms_that_moved_over_0.3_bonds": 1, "Lowdin_charge_e": -0.74, "moment_added_to_the_cell_muB": 0.0, "charge_correction_eV": 0.05, "atoms": ["F 0.00 0.00 0.00", "Zn -1.54 -0.96 0.88", "Zn 1.52 -1.02 0.86", "Zn 0.10 0.23 -2.12", "O 2.66 0.41 0.27", "O -2.71 0.44 0.28", "O -1.43 -0.87 -2.37", "O -0.07 2.88 0.36", "Zn 1.78 2.13 0.89", "O 1.53 -1.07 -2.40", "Zn -1.95 2.19 0.90", "O -1.49 -2.74 0.22", "O 1.47 -2.80 0.24", "Zn 2.72 0.33 -1.68", "O 1.34 1.77 -2.34", "Zn -2.74 0.42 -1.68", "O 1.42 -0.97 2.79", "O -1.45 -0.91 2.81", "Zn -0.17 2.97 -1.65", "Zn -1.47 -2.71 -1.74"]}, "in_the_perfect_crystal": {"nearest_atoms": "4 Zn at 2.17–2.19 Å", "ang_off_its_site": 0.05, "host_atoms_that_moved_over_0.3_bonds": 0, "Lowdin_charge_e": -0.73, "moment_added_to_the_cell_muB": 0.0, "charge_correction_eV": 0.06, "atoms": ["F 0.00 0.00 0.00", "Zn 0.00 -2.06 0.68", "Zn 1.78 1.03 0.68", "Zn -1.79 1.03 0.68", "Zn 0.00 0.00 -2.19", "O 1.61 0.93 2.60", "O 0.00 -1.86 2.60", "O -1.61 0.93 2.61", "O 1.63 0.94 -2.60", "O 0.00 -1.88 -2.60", "O -1.63 0.94 -2.60", "O 1.63 -2.80 -0.02", "O -1.63 -2.80 -0.02", "O 3.24 -0.01 -0.02", "O -1.61 2.81 -0.02", "O 1.61 2.81 -0.02", "O -3.24 -0.01 -0.02", "Zn 0.00 0.00 3.25"]}}, "run_times": ["r²SCAN relaxation of the host alone in the dipole's cell, with a search for lower electronic states, in our DFT code (680 atoms): 58 s on one H100.", "a search of a defect's sites and shapes, with the learned potential PET-MAD, 2 runs (672 to 680 atoms): 228 to 406 s each on 16 vCPUs (AMD EPYC).", "r²SCAN relaxation of the defect in the dipole's cell, with a search for lower electronic states, in our DFT code, 11 runs (680 atoms): 40 to 54 s each on one H100.", "relaxations with a learned potential, and not DFT, 6 runs (672 to 680 atoms): 6 to 24 s each on one shared H100.", "r²SCAN relaxation of the host after the guest has left, in the dipole's cell, with a search for lower electronic states, in our DFT code (680 atoms): 46 s on one H100.", "HSE06 single point of the defect in the dipole's cell, with a search for lower electronic states, in our DFT code (680 atoms): 87 s on one H100.", "HSE06 single point of the host alone in the dipole's cell, with a search for lower electronic states, in our DFT code (680 atoms): 89 s on one H100.", "r²SCAN relaxation of carriers that the clean core traps, in the dipole's cell, with a search for lower electronic states, in our DFT code, 9 runs (680 atoms): 41 to 124 s each on one H100.", "dielectric-dependent r²SCAN hybrid single point of the defect in the dipole's cell, with a search for lower electronic states, in our DFT code (680 atoms): 113 s on one H100.", "dielectric-dependent r²SCAN hybrid single point of the host alone in the dipole's cell, with a search for lower electronic states, in our DFT code (680 atoms): 114 s on one H100.", "r²SCAN relaxation of the host alone in the perfect supercell, with a search for lower electronic states, in our DFT code (672 atoms): 620 s on 32 vCPUs (AMD EPYC).", "r²SCAN relaxation of the defect in the perfect supercell, with a search for lower electronic states, in our DFT code, 3 runs (672 atoms): 39 to 45 s each on one H100.", "HSE06 single point of the defect in the perfect supercell, with a search for lower electronic states, in our DFT code (672 atoms): 85 s on one H100.", "HSE06 single point of the host alone in the perfect supercell, with a search for lower electronic states, in our DFT code (672 atoms): 86 s on one H200.", "dielectric-dependent r²SCAN hybrid single point of the defect in the perfect supercell, with a search for lower electronic states, in our DFT code (672 atoms): 107 s on one H100.", "dielectric-dependent r²SCAN hybrid single point of the host alone in the perfect supercell, with a search for lower electronic states, in our DFT code (672 atoms): 106 s on one H200."]}